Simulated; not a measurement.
{"formula": "C8H15F6N2P", "space_group": "P2_1/m", "property": "band gap", "method": {"name": "HSE06, without phonons or spin–orbit coupling, but for the values that name the coupling", "program": "dft", "known_error": "In our tests on crystals of molecules or rare-gas atoms, HSE06's gap was 2 to 4.6 eV narrower than our G₀W₀'s and 3.8 narrower than one measured band gap, though 0.3 above one edge of absorption."}, "notes": ["Coordinates of k are in the reciprocal axes of the conventional cell."], "structure": {"cell": {"a": 7.916, "b": 8.273, "c": 8.987, "beta": 104.5}, "sites": [["C", "2e", -0.0022, 0.25, 0.3479], ["C", "2e", 0.188, 0.25, 0.4378], ["C", "2e", 0.2406, 0.25, 0.1725], ["C", "2e", 0.3674, 0.25, 0.9474], ["C", "2e", 0.478, 0.25, 0.3623], ["C", "2e", 0.5276, 0.25, 0.228], ["C", "4f", 0.2308, 0.0987, 0.5368], ["H", "2e", 0.1068, 0.25, 0.1073], ["H", "2e", 0.2308, 0.25, 0.8855], ["H", "2e", 0.5553, 0.25, 0.4794], ["H", "2e", 0.6541, 0.25, 0.204], ["H", "2e", 0.9176, 0.25, 0.43], ["H", "4f", 0.0335, 0.6425, 0.7243], ["H", "4f", 0.1488, 0.0975, 0.6181], ["H", "4f", 0.2046, -0.0099, 0.4665], ["H", "4f", 0.3671, 0.098, 0.6022], ["H", "4f", 0.4326, 0.1431, 0.9181], ["P", "2e", 0.8084, 0.25, 0.8229], ["N", "2e", 0.2985, 0.25, 0.3252], ["N", "2e", 0.3772, 0.25, 0.1114], ["F", "2e", 0.8333, 0.25, 0.6489], ["F", "2e", 0.7841, 0.25, -0.0038], ["F", "4f", 0.0435, 0.6118, 0.1307], ["F", "4f", 0.34, 0.6118, 0.2258]], "relaxed_in": "r²SCAN+rVV10", "starting_structure": "a measured one from the Crystallography Open Database"}, "values": {"band_gap_eV": 6.4, "gap_type": "direct", "valence_top_at": "zone-boundary point k = (0, 0, 0.5)", "conduction_bottom_at": "zone-boundary point k = (0, 0, 0.5)", "least_direct_gap_eV": 6.4, "band_gap_with_spin_orbit_eV": 6.4}, "ground_state": {"method": "r²SCAN+rVV10", "program": "dft", "energy_above_hull_meV_per_atom": 101, "band_gap_eV": 5.44, "magnetic_order": "none"}, "notes_on_the_results": {"notes": ["Spin–orbit coupling doesn't change the gap in r²SCAN on this structure, and so is taken not to change HSE06's.", "The remaining notes are on the crystal's structure and ground state.", "Its volume ends 7% smaller than in the measured structure from which it began. The calculation leaves out thermal and zero-point expansion."]}, "run_times": {"this_property": ["HSE06 single point with band energies (64 atoms, 12 k-points, bands at 6 k-points): 42 s on 16 vCPUs (Intel Xeon).", "r²SCAN single point, 2 runs (64 atoms): 5 s (3×3×3 k-mesh) and 11 s (72 k-points) on 16 vCPUs (AMD EPYC).", "r²SCAN single point with band energies, 3 runs (64 atoms, 3×3×3 k-mesh): from 7 s (bands at 15 k-points) to 13 s (bands at 57 k-points) on 16 vCPUs (AMD EPYC), summing to 29 s.", "r²SCAN+SOC single point with band energies (64 atoms, 3×3×3 k-mesh, with a search for the band edges over many further k-points): 21 s on 16 vCPUs (AMD EPYC).", "Together these used 29 vCPU-minutes.", "Of these, the runs added for a study of the band edges with spin–orbit coupling (methods run: r²SCAN, r²SCAN+SOC) used 18 vCPU-minutes.", "A calculation may also rest on runs that weren't added for it."]}}